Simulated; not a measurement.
{"formula": "SiAs2", "space_group": "Pbam", "property": "point defect", "of": {"defect": "Ge on As's site", "site": ["As", "4h", 0.0983, 0.6141, 0.5]}, "method": {"name": "r²SCAN+rVV10 supercell at one k-point, searched from several starting structures in PBEsol, corrected for its size, and set against HSE06's band edges", "program": "VASP 6.6.1, with our DFT code for the band edges and the permittivity, and pydefect 0.10.1 for the correction", "known_error": "Twenty-four acceptors' levels were 0.26 eV from measured ones on average, and mostly too deep; formation energies were 0.5 eV off for Schottky and Frenkel pairs, nearly all in halides, and a like calculation of neutral oxygen vacancies was 0.8 eV off."}, "notes": ["The remaining notes are on the crystal's structure and ground state.", "The gap in r²SCAN+rVV10 is typically 20 to 30% too narrow, by our tests."], "caution": "Some of these results are doubtful; see the notes after them.", "values": {"host_band_gap_eV": 1.5, "stable_charges": [0, -1], "transition_levels": [{"charges": "0/-1", "above_valence_band_eV": 0.51, "below_conduction_band_eV": 0.99}], "formation_energy_with_fermi_level_at_valence_band_top_eV": {"+1": 1.18, "0": 0.89, "-1": 1.39}, "formation_energy_with_fermi_level_in_mid_gap_eV": 0.64, "growth_for_these_energies": {"favours_the_defect": "most", "chemical_potentials_from_elements_at_0_K_eV": {"Ge": -0.03, "As": -0.09}, "in_equilibrium_with": ["solid GeSi₂As₃ from OQMD"]}, "unpaired_electrons": {"0": 1, "-1": 0}, "capture_of_a_carrier": {"charge_before": 0, "captures": "electron", "zero_phonon_line_eV": 0.99, "relaxation_energy_eV": 0.25, "mean_phonon_energy_meV": 21, "huang_rhys_factor": 12.1, "classical_barrier_to_nonradiative_capture_eV": 0.55, "emission_peak_if_radiative_eV": 0.74, "emission_width_at_300_K_eV": 0.28}}, "structure": {"cell": {"a": 10.171, "b": 15.047, "c": 3.65}, "sites": [["Si", "4g", 0.0918, 0.1462, 0], ["Si", "4h", 0.1897, 0.7641, 0.5], ["As", "4g", 0.1671, 0.2942, 0], ["As", "4g", 0.2277, 0.5449, 0], ["As", "4h", 0.0472, 0.8896, 0.5], ["As", "4h", 0.0983, 0.6141, 0.5]], "relaxed_in": "r²SCAN+rVV10", "starting_structure": "a calculated one from the Materials Project"}, "ground_state": {"method": "r²SCAN+rVV10", "program": "our DFT code", "energy_above_hull_meV_per_atom": 0, "magnetic_order": "none"}, "notes_on_the_results": {"notes": ["Charges from +1 to −1 were calculated, in a supercell of 72 atoms whose images lie 10.2 Å apart. There, at one mean-value k-point, away from Γ, VASP relaxed nine defect structures with PBEsol, and then, with r²SCAN+rVV10, the best at each charge that the defect held. A relaxation stops, often at its first step in the second functional, once it is predicted to gain under 4 meV more in the first or 8 meV in the second, and that gain is counted. One that runs out of steps may have up to 50 meV left. The size correction (after Kumagai and Oba) uses a static permittivity of 9.1 to 12.5 by axis. Of three sites it is on the one that is lowest at a charge of −1, by 0.22 and 0.28 eV in PBEsol. Its other charges were started only there, and on another site its levels may differ. Of the four sites that As has, only three were calculated.", "Aligned by the mean electrostatic potential, HSE06's valence-band top lies 0.16 eV below r²SCAN+rVV10's, and its conduction-band bottom 0.19 eV above r²SCAN+rVV10's, whose gap is 1.15 eV with the supercell's settings. Unless it is said below, a deep level stays put while those edges move, so its depth changes by that edge's shift.", "No positive state was found to be stable in the gap (though the crossing (+1/0) lies only 0.29 eV inside the valence band).", "At a charge of −1, it has 1 Si at 2.49 Å and 2 As at 2.54 Å, where As had 1 Si at 2.44 Å and 2 As at 2.48 Å. At a charge of 0, with one unpaired electron and 43% of the atoms' spin on one Ge, it has 1 Si at 2.45 Å and 2 As at 2.50 Å, where As had 1 Si at 2.44 Å and 2 As at 2.48 Å.", "At a charge of 0 the defect can capture an electron from the conduction-band bottom, which frees 0.99 eV. The atoms then move, by 3.2 amu^½ Å in mass-weighted distance, and give 0.25 eV to phonons, so the emission peaks at 0.74 eV. By the forces that set off that motion, the phonons' mean energy is 21 meV, and so the Huang–Rhys factor is 12. That makes the band 0.17 eV wide at half its height in the cold, and 0.28 eV at 300 K. The two states' parabolas cross 0.55 eV up, which is the classical barrier to capture without light. Any error in HSE06's gap passes into these energies. Stiff modes rule the phonons' mean energy, so the Huang–Rhys factor is a lower bound. In our tests in GaN, this method's emission peaks were 0.15 to 0.9 eV too low.", "With the Fermi level less than 0.11 eV below the conduction-band bottom its energy is below zero, so it would form until it had pushed the Fermi level back.", "At a charge of +1, where it isn't stable, the last carriers may be the band's own, which only so small a cell holds near the defect. Only the nearest neighbours are listed, so longer bonds may be left out."]}, "run_times": {"this_property": ["Our DFT code, r²SCAN single point (24 atoms, 20 k-points): 8 s on 16 vCPUs (AMD EPYC).", "Our DFT code, r²SCAN single point (24 atoms, 72 k-points): 31 s on 4 vCPUs (Intel Xeon 6975P-C).", "Our DFT code, r²SCAN single point with band energies, 4 runs (24 atoms): from 23 s (20 k-points, bands at 15 k-points) to 31 s (20 k-points, bands at 7 k-points) on 4 vCPUs, summing to 1.9 min.", "Our DFT code, HSE06 single point with band energies (24 atoms, 32 k-points, bands at 2 k-points): 4.0 min on 32 vCPUs (AMD EPYC).", "Our DFT code, r²SCAN DFPT Γ-point phonons, permittivity and Born charges with their ground state (24 atoms, 40 k-points, further k-points of its own for the field's response): 4.3 min on 16 vCPUs (AMD EPYC).", "pydefect, finite-size charge corrections, 10 runs: 2 to 3 s each on 4 vCPUs (AMD EPYC), summing to 23 s.", "Its runs, timed or not, include those on the perfect crystal, and any on an element, but not those behind its hull of competing phases."]}}